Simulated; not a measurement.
{"molecule": "IrO2H2", "what": "How dihydridodioxoiridium ionises, takes up an electron and breaks into ions, in the gas", "formula": "H2IrO2", "about": "Each species is calculated as one molecule in vacuum, in its lowest form found. Molecules are chosen to fill series, and some have never been made.", "series": ["The ions of MO2H2, in the gas", "The ions of IrO2X2, in the gas", "The ions of IrOₙH2, in the gas", "The ions of IrO2Hₙ, in the gas", "Ions by the loss of O from MO2H2, in the gas", "Ions by the loss of O from IrO2X2, in the gas", "Ions by the loss of O from IrO2Hₙ, in the gas", "Ions by the loss of H from MO2H2, in the gas", "Ions by the loss of X from IrO2X2, in the gas", "Ions by the loss of H from IrOₙH2, in the gas"], "method": {"program": "PySCF 2.15.1, with density fitting. Our own code converges most of its orbitals, by direct minimisation, moves the atoms, and does some of its sums in a faster order.", "structures": "Relaxed in ωB97X-D3(BJ) and def2-TZVP (def2-SVP on C and H past 12 atoms), with core potentials beyond Kr, and with diffuse s and p functions for an anion. Differences of its forces gave the harmonic vibrations. Hirshfeld's charges and spins rest on spherical, spin-restricted Hartree–Fock atoms in their ground configurations, with fractional fillings.", "search": "A neutral's shapes, conformers and spins were searched with the learned potential OrbMol-v2, and then with DFT. Each ion was relaxed in its likely spins, first in def2-SVP, from the neutral's structure, from forms that the potential proposed and, with up to 8 atoms, from stretched and bent ones. It's the lowest form that any start reached, even if its bonds changed. Other isomers weren't searched for, and may lie lower.", "energies": "Differences of single points on those structures, with all electrons and scalar relativity (X2C), in x2c-TZVPPall with diffuse s, p and d functions (on H, x2c-TZVPall with a diffuse s). Each electronic state is the lowest found in ωB97X-D3(BJ), and the other methods start from it. Open shells are unrestricted, and so is a singlet where that was found to lower it. The main method is ωB97M-V, whose VV10 term is added after convergence, and B2GP-PLYP is a double hybrid. Each species has the spin that is lowest in ωB97M-V, unless all three other functionals put another lower. PBE0, and r²SCAN more so, tend to spread a hole or an extra electron too widely, which makes such ions too stable. An anion counts only if it holds its electron, in ωB97M-V and at its own structure, since the energy of one that doesn't depends on the basis.", "CCSD(T)": "On BHandHLYP's determinant of the same state, in x2c-QZVPPall with diffuse s to f functions (on H, x2c-TZVPPall with diffuse s and p). The empty orbitals are cut to the natural ones with fillings over about 10⁻⁴, and MP2 adds the rest. The valence is correlated, with the outer core of groups 1 to 12 and the filled d shell of groups 13 and 14. It isn't extrapolated to a complete basis.", "shared_terms": "Every method's value includes the same spin–orbit shift, from two-component X2C with Boettger's screening, in a split-valence basis, with 30% exact and 70% non-collinear Slater exchange, whose spin part is scaled where a transition metal's spin would otherwise change. In tests that scaling itself lowered a state by up to 0.14 eV (2% of an ionisation energy), and which states had it isn't recorded. The shift can also miss much of a degenerate level's lowering, which matters most in small radicals of heavy metals. Adiabatic values and thresholds are for 0 K, with the same unscaled zero-point energies. Vertical ones have none. An affinity is positive where the anion lies below the neutral."}, "checks_against_measurements": ["On 24 measured vertical ionisation energies of transition metals' compounds (d⁰ and d¹⁰ halides and oxides, metallocenes and two carbonyls), ωB97M-V is off by a mean of 0.22 eV (2.3%), which passes the limit of 5% that was set beforehand, as do its trends. It had no case like this one, so this counts as unchecked.", "On 23 measured adiabatic ionisation energies of transition metals' compounds (small oxides, carbonyls, Cp compounds and three monofluorides), ωB97M-V is off by a mean of 0.22 eV (2.9%), which passes the limit of 5% that was set beforehand, as do its trends. It had no case like this one, so this counts as unchecked.", "On 36 measured adiabatic electron affinities of transition metals' compounds (mostly oxides and carbonyls, with only two halides), ωB97M-V is off by a mean of 0.20 eV (9.8%), which passes the limit of 12% that was set beforehand, as do its trends. It had no case like this one, so this counts as unchecked.", "On 14 measured vertical detachment energies (two thirds of them of metal halides' closed-shell anions), ωB97M-V is off by a mean of 0.13 eV (2.7%), but that is too few to judge. It gave no value for 1 more. Its mean signed error is -2.0%, and its largest is 0.22 eV. Its differences between related molecules are 17% off, and 5 of the 5 that are clearly not zero have the right sign. The other methods' mean errors are PBE0-D3(BJ) 11.1% on 14, r²SCAN-D4 15.0% on 14, B2GP-PLYP-D3(BJ) 5.4% on 14, CCSD(T) 1.2% on 14.", "On 16 measured thresholds of dissociative ionisation (of halomethanes, three hydrides and three carbonyls), ωB97M-V is off by a mean of 0.25 eV (2.1%), which passes the limit of 3% that was set beforehand, as do its trends. It had no case like this one, so this counts as unchecked.", "Vertical affinities and the other thresholds have no check of their own."], "check_of_the_search": "120 of these molecules, of up to 25 atoms, were drawn at random and calculated again from other starts, with twice the search. Of 63 main-group ones, 59 kept their ionisation energies and adiabatic affinity within 0.05 eV (about 0.5% of an ionisation energy), and in 1 a value changed by over 0.2 eV or only one search found the ion. Of 57 with a transition metal, 54 kept their ionisation energies and adiabatic affinity within 0.05 eV (about 0.5% of an ionisation energy), and in none a value changed by over 0.2 eV or only one search found the ion.", "check_in_a_second_code": "Psi4 1.11 repeated ωB97M-V's single points for 56 small molecules drawn at random, from its own first guess and with no search for the electronic state. Of 99 adiabatic ionisation energies and affinities, 88 agree within 0.02 eV (about 0.2% of an ionisation energy, or 1% of an affinity), and 9 differ by over 0.1 eV. In 8 of those Psi4's total energies are the higher, as they would be if it stopped in a higher state. The median difference is 0.3 meV. ", "doubts": ["Some of these results are doubtful; see the notes after them."], "ionisation": {"vertical_ionisation_energy": {"eV": {"ωB97M-V": 9.79, "PBE0-D3(BJ)": 9.72, "r²SCAN-D4": 9.49, "B2GP-PLYP-D3(BJ)": 8.96, "CCSD(T)": 9.21}, "agreement": "They agree on its sign, and span 0.83 eV (8% of ωB97M-V's).", "of_which_eV": {"spin–orbit": 0.01}}, "adiabatic_ionisation_energy": {"eV": {"ωB97M-V": 9.4, "PBE0-D3(BJ)": 9.36, "r²SCAN-D4": 9.24, "B2GP-PLYP-D3(BJ)": 8.83, "CCSD(T)": 9.03}, "agreement": "They agree on its sign, and span 0.57 eV (6% of ωB97M-V's).", "of_which_eV": {"zero-point": 0.03, "spin–orbit": 0.02}}, "the_ion's_relaxation_from_the_neutral's_structure_in_ωB97M-V_eV": -0.43, "the_orbital_that_is_emptied_in_ωB97M-V": {"percent_on": {"O 2p": 57, "Ir 5d": 43}, "rms_radius_Å": 1.5, "without_that_electron_it_is_a": "singlet"}}, "attachment": {"vertical_electron_affinity": {"eV": {"ωB97M-V": 1.6, "PBE0-D3(BJ)": 1.45, "r²SCAN-D4": 1.26, "B2GP-PLYP-D3(BJ)": 1.3, "CCSD(T)": 1.41}, "agreement": "They agree on its sign, and span 0.34 eV (21% of ωB97M-V's).", "of_which_eV": {"spin–orbit": 0.14}}, "adiabatic_electron_affinity": {"eV": {"ωB97M-V": 1.91, "PBE0-D3(BJ)": 1.81, "r²SCAN-D4": 1.71, "B2GP-PLYP-D3(BJ)": 1.55, "CCSD(T)": 1.75}, "agreement": "They agree on its sign, and span 0.36 eV (19% of ωB97M-V's).", "of_which_eV": {"zero-point": 0.04, "spin–orbit": -0.05}}, "anion's_vertical_detachment_energy": {"eV": {"ωB97M-V": 2.64, "PBE0-D3(BJ)": 2.49, "r²SCAN-D4": 2.28, "B2GP-PLYP-D3(BJ)": 3.07, "CCSD(T)": 2.29}, "agreement": "They agree on its sign, and span 0.79 eV (30% of ωB97M-V's).", "of_which_eV": {"spin–orbit": -0.07}}, "the_ion's_relaxation_from_the_neutral's_structure_in_ωB97M-V_eV": -0.45, "the_extra_electron's_orbital_in_the_relaxed_anion_in_ωB97M-V": {"percent_on": {"Ir 5d": 46, "O 2p": 41, "H 1s": 9}, "rms_radius_Å": 1.6, "without_that_electron_it_is_a": "doublet"}}, "breaking": {"a_threshold_is": "The least energy that an electron has to bring, for two parts at rest in their lowest forms. An ion can appear later than that, since no barrier or rate of breaking is calculated, and attachment happens only at the molecule's resonances, which aren't calculated either. A negative threshold means that the step gives out energy. To break a bond into neutrals or an ion pair, an electron usually has to excite the molecule first, which can take several eV more than the energy given. Only the breaks that are listed were calculated, and another, such as one within a ligand or the loss of H2 or HX, may need less.", "breaks": [{"parts": [{"species": "Ir(O)H2", "name": "dihydridooxoiridium", "spins": {"Ir(O)H2": "doublet", "Ir(O)H2⁺": "triplet", "Ir(O)H2⁻": "singlet"}, "in_ωB97M-V_eV": {"adiabatic ionisation energy": 9.16, "adiabatic electron affinity": 2.16}}, {"species": "O", "name": "oxygen atom", "spins": {"O": "triplet", "O⁺": "quartet", "O⁻": "doublet"}, "in_ωB97M-V_eV": {"adiabatic ionisation energy": 13.79, "adiabatic electron affinity": 1.47}}], "thresholds": [{"bond dissociation energy at 0 K": "IrO2H2 → Ir(O)H2 + O", "eV": {"ωB97M-V": 4.55, "PBE0-D3(BJ)": 4.74, "r²SCAN-D4": 5.22, "B2GP-PLYP-D3(BJ)": 4.99, "CCSD(T)": 4.89}, "agreement": "They agree on its sign, and span 0.67 eV (15% of ωB97M-V's).", "of_which_eV": {"zero-point": -0.12, "spin–orbit": -0.03}}, {"dissociative ionisation": "e⁻ + IrO2H2 → Ir(O)H2⁺ + O + 2 e⁻", "eV": {"ωB97M-V": 13.72, "PBE0-D3(BJ)": 13.78, "r²SCAN-D4": 14.24, "B2GP-PLYP-D3(BJ)": 14.16, "CCSD(T)": 13.99}, "agreement": "They agree on its sign, and span 0.52 eV (4% of ωB97M-V's).", "of_which_eV": {"zero-point": -0.08, "spin–orbit": 0.03}, "dissociation_energy_of_IrO2H2⁺_into_these_in_ωB97M-V_eV": 4.31}, {"dissociative ionisation": "e⁻ + IrO2H2 → Ir(O)H2 + O⁺ + 2 e⁻", "eV": {"ωB97M-V": 18.34, "PBE0-D3(BJ)": 18.57, "r²SCAN-D4": 18.91, "B2GP-PLYP-D3(BJ)": 18.64, "CCSD(T)": 18.39}, "agreement": "They agree on its sign, and span 0.57 eV (3% of ωB97M-V's).", "of_which_eV": {"zero-point": -0.12, "spin–orbit": -0.03}, "dissociation_energy_of_IrO2H2⁺_into_these_in_ωB97M-V_eV": 8.94}, {"dissociative attachment": "e⁻ + IrO2H2 → Ir(O)H2⁻ + O", "eV": {"ωB97M-V": 2.39, "PBE0-D3(BJ)": 2.68, "r²SCAN-D4": 3.18, "B2GP-PLYP-D3(BJ)": 2.81, "CCSD(T)": 2.6}, "agreement": "They agree on its sign, and span 0.79 eV (33% of ωB97M-V's).", "of_which_eV": {"zero-point": -0.13, "spin–orbit": -0.07}, "dissociation_energy_of_IrO2H2⁻_into_these_in_ωB97M-V_eV": 4.3}, {"dissociative attachment": "e⁻ + IrO2H2 → Ir(O)H2 + O⁻", "eV": {"ωB97M-V": 3.09, "PBE0-D3(BJ)": 3.37, "r²SCAN-D4": 3.73, "B2GP-PLYP-D3(BJ)": 3.61, "CCSD(T)": 3.5}, "agreement": "They agree on its sign, and span 0.64 eV (21% of ωB97M-V's).", "of_which_eV": {"zero-point": -0.12, "spin–orbit": -0.03}, "dissociation_energy_of_IrO2H2⁻_into_these_in_ωB97M-V_eV": 4.99}, {"ion pair": "e⁻ + IrO2H2 → Ir(O)H2⁺ + O⁻ + e⁻", "eV": {"ωB97M-V": 12.25, "PBE0-D3(BJ)": 12.41, "r²SCAN-D4": 12.75, "B2GP-PLYP-D3(BJ)": 12.79, "CCSD(T)": 12.6}, "agreement": "They agree on its sign, and span 0.54 eV (4% of ωB97M-V's).", "of_which_eV": {"zero-point": -0.08, "spin–orbit": 0.03}}]}, {"parts": [{"species": "IrO2H", "name": "hydridodioxoiridium", "spins": {"IrO2H": "singlet", "IrO2H⁺": "doublet", "IrO2H⁻": "doublet"}, "in_ωB97M-V_eV": {"adiabatic ionisation energy": 10.95, "adiabatic electron affinity": 2.02}}, {"species": "H", "name": "hydrogen atom", "spins": {"H": "doublet", "H⁺": "singlet", "H⁻": "singlet"}, "in_ωB97M-V_eV": {"adiabatic ionisation energy": 13.45, "adiabatic electron affinity": 0.76}}], "thresholds": [{"bond dissociation energy at 0 K": "IrO2H2 → IrO2H + H", "eV": {"ωB97M-V": 1.85, "PBE0-D3(BJ)": 1.9, "r²SCAN-D4": 2.03, "B2GP-PLYP-D3(BJ)": 1.58, "CCSD(T)": 1.68}, "agreement": "They agree on its sign, and span 0.45 eV (24% of ωB97M-V's).", "of_which_eV": {"zero-point": -0.21, "spin–orbit": 0.02}}, {"dissociative ionisation": "e⁻ + IrO2H2 → IrO2H⁺ + H + 2 e⁻", "eV": {"ωB97M-V": 12.8, "PBE0-D3(BJ)": 12.72, "r²SCAN-D4": 12.69, "B2GP-PLYP-D3(BJ)": 12.49, "CCSD(T)": 12.52}, "agreement": "They agree on its sign, and span 0.31 eV (2% of ωB97M-V's).", "of_which_eV": {"zero-point": -0.21, "spin–orbit": -0.06}, "dissociation_energy_of_IrO2H2⁺_into_these_in_ωB97M-V_eV": 3.39}, {"dissociative ionisation": "e⁻ + IrO2H2 → IrO2H + H⁺ + 2 e⁻", "eV": {"ωB97M-V": 15.3, "PBE0-D3(BJ)": 15.53, "r²SCAN-D4": 15.63, "B2GP-PLYP-D3(BJ)": 15.16, "CCSD(T)": 15.28}, "agreement": "They agree on its sign, and span 0.47 eV (3% of ωB97M-V's).", "of_which_eV": {"zero-point": -0.21, "spin–orbit": 0.02}, "dissociation_energy_of_IrO2H2⁺_into_these_in_ωB97M-V_eV": 5.9}, {"dissociative attachment": "e⁻ + IrO2H2 → IrO2H⁻ + H", "eV": {"ωB97M-V": -0.17, "PBE0-D3(BJ)": -0.05, "r²SCAN-D4": 0.18, "B2GP-PLYP-D3(BJ)": -0.08, "CCSD(T)": -0.08}, "agreement": "They disagree on its sign, and span 0.35 eV (206% of ωB97M-V's).", "of_which_eV": {"zero-point": -0.26, "spin–orbit": 0.01}, "dissociation_energy_of_IrO2H2⁻_into_these_in_ωB97M-V_eV": 1.74}, {"dissociative attachment": "e⁻ + IrO2H2 → IrO2H + H⁻", "eV": {"ωB97M-V": 1.08, "PBE0-D3(BJ)": 1.31, "r²SCAN-D4": 1.35, "B2GP-PLYP-D3(BJ)": 1.07, "CCSD(T)": 0.95}, "agreement": "They agree on its sign, and span 0.40 eV (37% of ωB97M-V's).", "of_which_eV": {"zero-point": -0.21, "spin–orbit": 0.02}, "dissociation_energy_of_IrO2H2⁻_into_these_in_ωB97M-V_eV": 2.99}, {"ion pair": "e⁻ + IrO2H2 → IrO2H⁺ + H⁻ + e⁻", "eV": {"ωB97M-V": 12.03, "PBE0-D3(BJ)": 12.14, "r²SCAN-D4": 12.01, "B2GP-PLYP-D3(BJ)": 11.98, "CCSD(T)": 11.8}, "agreement": "They agree on its sign, and span 0.34 eV (3% of ωB97M-V's).", "of_which_eV": {"zero-point": -0.21, "spin–orbit": -0.06}}]}], "notes": ["In ωB97M-V the lowest dissociative ionisation here is e⁻ + IrO2H2 → IrO2H⁺ + H + 2 e⁻, at 12.80 eV. It's the lowest in the other methods too.", "In ωB97M-V the lowest dissociative attachment here is e⁻ + IrO2H2 → IrO2H⁻ + H, at -0.17 eV. It's the lowest in the other methods too."]}, "structures": [{"species": "IrO2H2", "spin": "doublet", "⟨S²⟩_in_ωB97M-V": 0.77, "spins_relaxed": ["doublet", "quartet"], "starts_relaxed": {"by the learned potential": 22, "by DFT": 10}, "in_ωB97X-D3(BJ)": {"parts": [{"part": "Ir", "count": 1, "Hirshfeld_charge_e": 0.5, "Hirshfeld_spin": 0.4}, {"part": "O", "count": 2, "distances_Å": {"Ir–O": 1.708}, "Hirshfeld_charge_e": -0.28, "Hirshfeld_spin": 0.32}, {"part": "H", "count": 2, "distances_Å": {"Ir–H": 1.565}, "Hirshfeld_charge_e": 0.02, "Hirshfeld_spin": -0.02}], "angles_degrees": {"H–Ir–H": [86], "H–Ir–O": [108], "O–Ir–O": [131]}, "zero_point_energy_eV": 0.576, "harmonic_wavenumbers_cm⁻¹": "240 247 536 705 798 947 1032 2379 2406", "atoms_Å": "Ir 0.000 0.000 0.000; O -1.614 -0.528 -0.187; O 0.821 0.628 1.360; H 0.352 0.902 -1.230; H 0.929 -1.067 -0.668"}}, {"species": "IrO2H2⁺", "spin": "singlet", "spins_relaxed": ["singlet", "triplet"], "starts_relaxed": {"by the learned potential": 26, "by DFT": 10}, "in_ωB97X-D3(BJ)": {"parts": [{"part": "Ir", "count": 1, "Hirshfeld_charge_e": 0.86}, {"part": "O", "count": 2, "distances_Å": {"Ir–O": 1.655}, "Hirshfeld_charge_e": -0.06}, {"part": "H", "count": 2, "distances_Å": {"Ir–H": 1.571}, "Hirshfeld_charge_e": 0.13}], "angles_degrees": {"H–Ir–H": [82], "H–Ir–O": [103], "O–Ir–O": [145]}, "zero_point_energy_eV": 0.609, "harmonic_wavenumbers_cm⁻¹": "255 266 768 771 795 1102 1138 2356 2367", "atoms_Å": "Ir 0.000 0.000 0.000; O -1.504 -0.559 -0.409; O 0.929 0.610 1.227; H 0.399 0.891 -1.231; H 0.968 -1.011 -0.714"}}, {"species": "IrO2H2⁻", "spin": "triplet", "⟨S²⟩_in_ωB97M-V": 2.03, "spins_relaxed": ["singlet", "triplet", "quintet"], "electronic_energies_of_other_low_spins_over_this_one_eV": {"singlet": {"ωB97M-V": 0.09, "PBE0-D3(BJ)": 0.17, "r²SCAN-D4": 0.17, "B2GP-PLYP-D3(BJ)": -0.18}}, "starts_relaxed": {"by the learned potential": 48, "by DFT": 19}, "in_ωB97X-D3(BJ)": {"parts": [{"part": "Ir", "count": 1, "Hirshfeld_charge_e": 0.09, "Hirshfeld_spin": 0.9}, {"part": "O", "count": 2, "distances_Å": {"Ir–O": 1.791}, "Hirshfeld_charge_e": -0.48, "Hirshfeld_spin": 0.53}, {"part": "H", "count": 2, "distances_Å": {"Ir–H": 1.579}, "Hirshfeld_charge_e": -0.07, "Hirshfeld_spin": 0.02}], "angles_degrees": {"H–Ir–H": [85], "H–Ir–O": [89, 123], "O–Ir–O": [138]}, "zero_point_energy_eV": 0.535, "harmonic_wavenumbers_cm⁻¹": "185 324 581 595 765 796 868 2250 2262", "atoms_Å": "Ir 0.000 0.000 0.000; O -1.618 -0.727 -0.245; O 0.874 0.916 1.266; H 0.717 0.877 -1.101; H 0.644 -1.223 -0.764"}}], "notes_on_the_results": {"doubts": ["ωB97M-V is 0.58 eV from CCSD(T) for the vertical ionisation energy (and over 0.35 eV for the adiabatic ionisation energy and 2 thresholds), so the main value is unsure.", "CCSD(T) is unsure, since its triples move it by 0.79 eV for e⁻ + IrO2H2 → Ir(O)H2⁺ + O + 2 e⁻ (and over 0.6 eV for 3 more thresholds).", "The methods disagree on the spin of IrO2H2⁻: the singlet is lower in B2GP-PLYP-D3(BJ), by up to 0.18 eV. The relaxed IrO2H2⁻ is taken as the triplet in every method.", "In ωB97M-V, IrO2H2⁻ at the neutral's structure is a mixture of spins (⟨S²⟩ is 0.25, against 0.00 for a pure singlet), and no energy is corrected for that.", "In the reference determinant of CCSD(T), IrO2H2 at the anion's structure is a mixture of spins (⟨S²⟩ is 0.97, against 0.75 for a pure doublet), which makes CCSD(T) and B2GP-PLYP-D3(BJ) less sure."]}, "run_times": ["search over shapes, conformers and spins, with the learned potential OrbMol-v2, 3 runs (4 to 5 atoms): 16 to 20 s each on 4 vCPUs (AMD EPYC).", "ωB97X-D3(BJ) relaxations of a neutral species, with its vibrations, and its single points in four functionals and with spin–orbit coupling, and its ions at that structure, its Hartree–Fock orbitals and its dipole in small fields, in PySCF, 5 runs (1 to 5 atoms): 6 to 515 s each on 4 vCPUs (AMD EPYC).", "CCSD(T) in a quadruple-zeta basis, in PySCF, 15 runs (4 to 5 atoms): 63 to 642 s each on 8 vCPUs (AMD EPYC, Intel Xeon).", "search over the ions' shapes, conformers and spins, with the learned potential OrbMol-v2, 3 runs (4 to 5 atoms): 23 to 33 s each on 4 vCPUs (AMD EPYC).", "ωB97X-D3(BJ) relaxations of a cation, with its vibrations, and its single points in four functionals and with spin–orbit coupling, in PySCF, 5 runs (1 to 5 atoms): 4 to 387 s each on 4 vCPUs (AMD EPYC).", "ωB97X-D3(BJ) relaxations of an anion, with its vibrations, and its single points in four functionals and with spin–orbit coupling, in PySCF, 5 runs (1 to 5 atoms): 4 to 1,143 s each on 4 vCPUs (AMD EPYC).", "CCSD(T) in a quadruple-zeta basis, in PySCF, 6 runs (1 atoms): 4 to 10 s each on 4 vCPUs (AMD EPYC).", "a repeat of two charges' ωB97M-V single points, for the orbital between them, in PySCF (5 atoms): 45 s on 4 vCPUs (AMD EPYC)."]}